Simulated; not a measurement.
{"formula": "Ti2TaPt", "space_group": "P4_2/mmc", "property": "plasma frequency and Fermi velocity", "method": {"name": "r²SCAN", "program": "The DFT code and BoltzTraP2 26.3.1", "known_error": "In our tests on 28 metals, its plasma frequencies missed the measured ones by 13% in the median and were mostly too high, most of all in the magnets Fe and FeSn, at 1.7 and 2.6 times the measured."}, "notes": ["BoltzTraP2 interpolated the bands from 525 irreducible k-points. The sums over the Fermi surface are at 300 K, without spin–orbit coupling. The plasma frequency is Drude's, unscreened. All electrons are taken to have one mean free path λ, which isn't calculated. Correlations that make electrons heavier are left out.", "These are the figures of the magnetic order that is given, and can change much with that order."], "caution": "The crystal's structure or ground state is in some doubt; see the notes after the results.", "values": {"plasma_frequency_eV": 3.13, "rms_fermi_velocity_1e5_m_per_s": 2.97, "resistivity_times_mean_free_path_1e-16_ohm_m2": 16.1, "lowest_plasma_frequency_eV": 2.77, "highest_plasma_frequency_eV": 3.3, "resistivity_times_mean_free_path_along_best_axis_1e-16_ohm_m2": 14.5, "resistivity_times_mean_free_path_along_worst_axis_1e-16_ohm_m2": 20.3}, "structure": {"cell": {"a": 5.05, "c": 5.125}, "sites": [["Ti", "4j", 0.2505, 0, 0], ["Ta", "2f", 0.5, 0.5, 0.25], ["Pt", "2c", 0, 0.5, 0]], "relaxed_in": "r²SCAN", "starting_structure": "a calculated one from the Open Quantum Materials Database"}, "ground_state": {"method": "r²SCAN", "program": "dft", "energy_above_hull_meV_per_atom": 0, "magnetic_order": "antiferromagnetic"}, "notes_on_the_results": {"notes": ["The plasma frequency is 3.30 eV in the ab plane and 2.77 along c, with a root mean square of 3.13. On their own k-mesh, these sums have 0.69 states per eV and atom at the Fermi level.", "The resistivity times λ is 14.5 × 10⁻¹⁶ Ω m² in the ab plane and 20.3 along c, with a harmonic mean of 16.1.", "The remaining notes are on the crystal's structure and ground state.", "Only some starts reach its moments, and DFT often gives such a metal moments that the real one lacks, so this one's may not be real."]}, "run_times": {"this_property": ["r²SCAN single point with band energies, 8 runs (16 atoms, 350 k-points, spin-polarised): from 28 s (bands at 42 k-points) to 83 s (bands at 320 k-points) on 16 vCPUs (AMD EPYC), summing to 7.3 min.", "BoltzTraP2, band interpolation and Boltzmann transport, 4 runs (16 atoms, 20 bands): from 5 s (42 irreducible k-points) to 10 s (525 irreducible k-points) on 4 vCPUs (AMD EPYC), summing to 26 s.", "Together these used 2.0 vCPU-hours."]}}